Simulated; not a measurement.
{"formula": "LaRuPN", "space_group": "P4/nmm", "property": "Mössbauer parameters", "of": {"nucleus": "99Ru"}, "method": {"name": "r²SCAN", "program": "dft", "known_error": "In our tests its isomer shifts missed 11 measured ones by 0.06 mm/s on average, of a range of 1.9."}, "notes": ["The parameters are for atoms at rest. Velocities are for the γ ray of 89.4 keV. The coupling is eQVzz, for the excited level's tabulated quadrupole moment Q of +231 mb (Stone, IAEA, INDC(NDS)-0833, 2021).", "The isomer shift is against Ru metal, from the density at the nucleus by a straight line that is fitted to the measured shifts of 11 sites. Four of those are complex ions, which we calculated in salts of our own choice. We haven't compared this nucleus's calculated couplings with measured ones."], "values": {"sites": {"Ru": {"isomer_shift_mm_per_s": -0.35, "quadrupole_coupling_mm_per_s": 0.27, "Vzz_1e21_V_per_m2": 3.53, "asymmetry": 0, "Vzz_axis": "along c"}}}, "structure": {"origin_choice": 2, "cell": {"a": 3.987, "c": 8.011}, "sites": [["La", "2c", 0.25, 0.25, 0.3332], ["Ru", "2a", 0.75, 0.25, 0], ["P", "2c", 0.25, 0.25, 0.8528], ["N", "2c", 0.25, 0.25, 0.6406]], "relaxed_in": "r²SCAN", "starting_structure": "a calculated one from the Alexandria database"}, "ground_state": {"method": "r²SCAN", "program": "dft", "energy_above_hull_meV_per_atom": 0, "magnetic_order": "none"}, "notes_on_the_results": {"notes": ["By Löwdin's projections, Ru's d orbitals hold 7.53 electrons, and dxy + dx²−y² − (dxz + dyz)/2 − dz² is −0.18, with z along the axis of Vzz. These counts move charge from anions to cations, so they compare only between sites with like neighbours, and to about 0.03 electron. A positive imbalance makes Vzz more positive, but uneven p orbitals, which aren't counted, often outweigh it."]}, "run_times": {"this_property": ["r²SCAN single point with electric field gradients (8 atoms, 3,150 k-points): 13 s on 16 vCPUs (AMD EPYC).", "r²SCAN single point with electric field gradients (8 atoms, 1,440 k-points): 20 s on 4 vCPUs (AMD EPYC).", "r²SCAN single point (8 atoms, 648 k-points): 14 s on 4 vCPUs (AMD EPYC).", "Together these used 5.7 vCPU-minutes."]}}